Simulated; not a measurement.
{"material": "amorphous SiO₂/largely crystalline HfO₂ with an oxide layer of 50% Ge and 50% Ti", "family": "dipole layers between amorphous silica and largely crystalline hafnia", "design": {"dopant": "Ge", "codopant": "Ti", "share": 50}, "added_cations_1e14_per_cm2": {"Ge": 3.63, "Ti": 3.63}, "method": "Learned potentials made this structure. NEP89 quenched the two films, and PET-MAD relaxed them, and then, with every mass set to 25 u, melted the middle of the stack at 5000 K, held it at 3200 K for 4.5 ps, cooled it to 1400 K in 9 ps and then to 100 K, and relaxed it. r²SCAN at 500 eV (PAW, Γ point, dipole correction) then relaxed it for up to 12 steps, towards 0.12 eV/Å. Atoms tagged 0 stayed where the potentials put them, and those tagged 2 moved as one body. The undoped stacks' and crystalline oxides' values were calculated beforehand in the DFT code, with the same PAW files. A threshold shift is the vacuum step of a blank, which is the same stack with a layer of HfO₂, less this stack's.", "check_against_measurements": "This method missed its check: for six elements, differences between mean shifts were 0.32 V off, where 0.25 was allowed and predicting no change gives 0.44. That supports a large change's direction, and not its size. The other quantities are unchecked. No measured shift was compared for Ge. Measured with Ti alone, in other stacks: about +0.25 V for 1 nm of its oxide (Maeng et al., Applied Physics Letters 96, 082905, 2010).", "limits": "There is no silicon channel, gate metal or fixed charge, and the layer was put at the interface by hand. The potentials have no explicit long-range electrostatics. PET-MAD's energies favour large dipoles more than r²SCAN's do, so it probably exaggerates differences between layers. The slab's free faces can set its gap. The melt's height is fixed by an assumed volume for each oxide, which the added thickness mostly repeats.", "note": "This is one small glass. Its step scatters from glass to glass by 0.6 to 1.2 V, depending on the layer, so only the mean of many is a prediction. A state's shares are as the DFT code divides it among the atoms, and another division would give other shares.", "zero_of_the_shifts": "The blank only adds HfO₂ to HfO₂, which should shift nothing, yet its vacuum step lies 0.26 ± 0.05 V from that of the stack with no layer, for an unknown cause. So the zero of these shifts is unsure by about that much, and those from the blank were mostly more negative than the measured ones. This layer's mean shift is negative from the blank and positive from the stack with no layer, so the calculation doesn't show which way it moves a threshold.", "threshold_shift_of_all_cells_V": {"mean": -0.12, "standard_error": 0.07, "cells": 124, "mean_from_the_stack_with_no_layer": 0.134}, "r2SCAN": {"vacuum_step_hafnia_less_silica_eV": -1.659, "slab_gap_eV": 3.199, "highest_filled_state_shares": {"O": 0.96, "Si": 0.0, "Hf": 0.03, "Ti": 0.0, "Ge": 0.01}, "lowest_empty_state_shares": {"O": 0.19, "Si": 0.0, "Hf": 0.01, "Ti": 0.76, "Ge": 0.03}, "threshold_shift_V": 0.139, "largest_force_left_eV_per_angstrom": 0.263, "dopants": {"Ge": {"effective_coordination_number": 4.11, "oxygen_bond_angstrom": 1.785, "share_of_its_oxygens_on_Si": 0.06, "share_of_its_oxygens_on_Hf": 0.69}, "Ti": {"effective_coordination_number": 4.29, "oxygen_bond_angstrom": 1.865, "share_of_its_oxygens_on_Si": 0.21, "share_of_its_oxygens_on_Hf": 0.29}}, "Si_O_Si_bridges": 46, "oxygens_on_one_Si": 4, "O_O_bonds": 0}, "structure_from_the_learned_potentials": {"cell_angstrom": [10.5, 10.5, 29.0], "elements": "O Si O Si O O O Si O O Si Si O O Si Si O Si O Si O O O O O O Si O O Si Si O Si O O O O O O O O O Si O Si Si Si Si O O O O O O O O Si Si O O O O Si Si O O Si O O O O Si O O Hf O Hf O O O O O O O Hf Hf O Hf O O O O O O O O O O O Hf O Hf O O O Hf Hf O Hf O Hf O O O O Hf O O O O O Hf Hf Hf O Hf O Hf O O O O O Hf Hf O Hf Hf Hf O Hf O Hf O Ti Ge O O O O O O O O Ti O O Ge O O Ti O O Ge O Ti O Ge", "tags": "100110101110011100010110001110011100100000011001011110001000101100111110121121111111111222122111222222212111222122212121222111112221211222211122111111111111111111111111", "positions_angstrom": [[7.47, 9.531, 10.692], [8.084, 5.656, 6.547], [2.458, 1.23, 7.744], [1.547, 2.132, 10.966], [4.026, 5.92, 9.802], [4.621, 7.228, 5.452], [2.273, 3.075, 9.839], [8.967, 0.831, 7.132], [3.7, 8.527, 12.209], [5.456, 8.112, 10.255], [3.84, 2.784, 12.632], [7.81, 8.662, 6.749], [7.625, 8.585, 8.382], [8.29, 7.012, 10.589], [2.158, 7.921, 12.233], [6.501, 9.095, 9.462], [8.011, 5.58, 8.176], [2.859, 3.557, 5.714], [8.404, 7.239, 6.22], [7.897, 8.244, 11.627], [5.014, 1.647, 7.19], [9.157, 4.285, 12.891], [0.077, 2.654, 11.38], [6.356, 9.006, 6.117], [0.539, 3.223, 7.912], [4.599, 8.04, 7.916], [6.315, 2.808, 11.039], [9.217, 4.592, 10.259], [8.362, 10.43, 16.448], [5.016, 5.669, 5.866], [3.93, 6.607, 8.342], [4.895, 6.288, 12.194], [1.244, 7.391, 9.209], [3.582, 4.186, 11.843], [9.648, 1.973, 6.183], [4.716, 5.544, 7.444], [1.448, 0.758, 10.133], [10.43, 6.488, 8.9], [6.643, 5.344, 5.782], [5.637, 10.237, 8.705], [2.336, 6.854, 8.1], [2.965, 3.714, 7.326], [6.07, 1.26, 8.337], [7.883, 2.577, 11.365], [4.613, 5.162, 11.091], [10.417, 3.417, 6.393], [4.815, 8.59, 6.386], [10.173, 9.686, 12.515], [9.85, 0.458, 8.426], [9.952, 10.074, 10.953], [9.095, 8.471, 12.681], [2.516, 1.918, 12.249], [1.739, 7.3, 10.774], [3.967, 4.629, 5.119], [7.546, 1.38, 7.69], [0.984, 8.976, 8.991], [5.128, 7.835, 11.837], [3.644, 0.997, 6.601], [3.87, 9.921, 6.171], [9.304, 4.615, 6.162], [5.237, 2.153, 12.07], [1.226, 3.705, 5.411], [8.958, 5.977, 9.477], [9.211, 3.531, 11.467], [8.76, 9.914, 6.344], [3.258, 1.998, 5.355], [0.272, 10.304, 9.58], [6.816, 5.506, 15.67], [5.96, 2.179, 9.607], [6.058, 7.227, 17.962], [9.839, 0.317, 13.63], [2.073, 2.758, 8.278], [10.223, 2.425, 18.191], [3.259, 9.051, 22.059], [8.544, 3.62, 18.624], [8.071, 7.904, 20.02], [1.507, 7.937, 22.344], [10.388, 9.943, 18.199], [6.135, 8.502, 15.58], [4.993, 3.367, 16.487], [1.478, 10.229, 20.06], [6.882, 4.792, 18.377], [5.112, 2.434, 20.296], [5.048, 7.663, 20.253], [3.18, 0.904, 19.785], [3.116, 5.98, 19.756], [8.45, 7.522, 16.855], [10.258, 0.024, 23.447], [8.506, 4.122, 23.873], [5.005, 4.121, 23.881], [4.123, 1.803, 18.221], [8.509, 1.316, 23.822], [1.509, 9.376, 23.871], [3.192, 4.377, 18.401], [6.58, 4.014, 13.843], [1.503, 7.515, 20.285], [10.257, 9.051, 22.058], [8.506, 9.373, 23.873], [5.007, 6.564, 23.824], [3.259, 5.271, 23.449], [10.254, 1.274, 21.862], [3.259, 0.02, 23.45], [1.504, 6.565, 23.816], [8.616, 2.511, 20.273], [1.503, 1.317, 23.82], [10.374, 1.05, 19.709], [2.26, 6.305, 15.243], [6.528, 9.873, 18.061], [6.757, 0.022, 23.449], [3.26, 3.802, 22.058], [8.506, 2.686, 22.347], [8.488, 0.049, 19.784], [6.753, 3.802, 22.06], [3.259, 1.274, 21.867], [5.008, 9.372, 23.876], [1.348, 3.71, 17.692], [6.752, 6.525, 21.867], [0.952, 7.405, 16.452], [6.755, 9.053, 22.057], [1.605, 2.282, 20.082], [10.257, 6.524, 21.863], [8.506, 7.937, 22.347], [6.756, 5.27, 23.451], [1.475, 8.7, 18.621], [6.922, 2.299, 18.297], [8.59, 9.071, 18.384], [4.987, 5.164, 20.004], [4.8, 8.8, 18.652], [1.51, 4.123, 23.873], [3.258, 6.525, 21.866], [5.011, 1.315, 23.826], [4.957, 10.314, 20.048], [8.508, 6.562, 23.817], [5.161, 3.622, 18.626], [6.748, 6.308, 19.767], [10.258, 3.8, 22.058], [5.007, 7.934, 22.348], [1.509, 2.686, 22.346], [10.258, 5.271, 23.446], [8.755, 5.297, 19.971], [6.658, 0.954, 19.752], [4.18, 5.927, 15.219], [5.006, 2.684, 22.35], [6.756, 1.276, 21.866], [5.199, 4.413, 14.928], [3.862, 1.924, 16.448], [9.936, 4.888, 17.592], [1.975, 6.787, 13.373], [1.167, 5.077, 19.625], [6.558, 8.098, 12.571], [10.174, 7.357, 18.622], [9.45, 5.796, 15.118], [4.737, 0.509, 15.923], [3.12, 9.87, 18.231], [6.437, 10.267, 15.968], [7.059, 0.667, 14.487], [8.766, 2.826, 15.317], [6.776, 7.071, 16.35], [6.002, 4.388, 10.816], [1.536, 4.709, 15.99], [8.737, 1.0, 14.965], [3.956, 3.087, 14.218], [3.182, 7.354, 18.308], [9.939, 6.436, 16.681], [1.198, 9.16, 12.665], [8.331, 4.421, 14.492], [2.155, 2.171, 16.609], [10.33, 6.17, 19.982]]}, "structure_after_r2SCAN": {"cell_angstrom": [10.5, 10.5, 29.0], "elements": "O Si O Si O O O Si O O Si Si O O Si Si O Si O Si O O O O O O Si O O Si Si O Si O O O O O O O O O Si O Si Si Si Si O O O O O O O O Si Si O O O O Si Si O O Si O O O O Si O O Hf O Hf O O O O O O O Hf Hf O Hf O O O O O O O O O O O Hf O Hf O O O Hf Hf O Hf O Hf O O O O Hf O O O O O Hf Hf Hf O Hf O Hf O O O O O Hf Hf O Hf Hf Hf O Hf O Hf O Ti Ge O O O O O O O O Ti O O Ge O O Ti O O Ge O Ti O Ge", "tags": "100110101110011100010110001110011100100000011001011110001000101100111110121121111111111222122111222222212111222122212121222111112221211222211122111111111111111111111111", "positions_angstrom": [[7.488, 9.564, 10.684], [8.084, 5.656, 6.547], [2.458, 1.23, 7.744], [1.605, 2.078, 10.908], [4.027, 5.925, 9.804], [4.621, 7.228, 5.452], [2.331, 3.063, 9.83], [8.967, 0.831, 7.132], [3.798, 8.602, 12.122], [5.535, 8.064, 10.229], [3.872, 2.754, 12.559], [7.81, 8.662, 6.749], [7.625, 8.585, 8.382], [8.358, 7.032, 10.598], [2.242, 8.033, 12.238], [6.522, 9.107, 9.457], [8.011, 5.58, 8.176], [2.859, 3.557, 5.714], [8.404, 7.239, 6.22], [7.967, 8.288, 11.607], [5.014, 1.647, 7.19], [9.308, 4.04, 12.838], [0.108, 2.558, 11.218], [6.356, 9.006, 6.117], [0.539, 3.223, 7.912], [4.599, 8.04, 7.916], [6.343, 2.816, 10.99], [9.23, 4.586, 10.238], [8.442, 10.663, 16.166], [5.016, 5.669, 5.866], [3.93, 6.607, 8.342], [4.942, 6.295, 12.182], [1.254, 7.392, 9.234], [3.645, 4.193, 11.847], [9.648, 1.973, 6.183], [4.716, 5.544, 7.444], [1.54, 0.706, 10.084], [10.43, 6.488, 8.9], [6.643, 5.344, 5.782], [5.637, 10.237, 8.705], [2.336, 6.854, 8.1], [2.965, 3.714, 7.326], [6.07, 1.26, 8.337], [7.91, 2.531, 11.245], [4.656, 5.174, 11.066], [10.417, 3.417, 6.393], [4.815, 8.59, 6.386], [10.236, 9.796, 12.473], [9.85, 0.458, 8.426], [9.956, 10.164, 10.919], [9.151, 8.588, 12.667], [2.55, 1.893, 12.211], [1.765, 7.325, 10.814], [3.967, 4.629, 5.119], [7.546, 1.38, 7.69], [0.984, 8.976, 8.991], [5.199, 7.844, 11.813], [3.644, 0.997, 6.601], [3.87, 9.921, 6.171], [9.304, 4.615, 6.162], [5.279, 2.144, 12.03], [1.226, 3.705, 5.411], [8.969, 5.977, 9.471], [9.262, 3.437, 11.352], [8.76, 9.914, 6.344], [3.258, 1.998, 5.355], [0.301, 10.318, 9.554], [6.98, 5.713, 15.272], [5.916, 2.202, 9.578], [6.103, 7.358, 17.533], [9.959, 0.483, 13.545], [2.073, 2.758, 8.278], [10.321, 2.621, 17.768], [3.337, 9.189, 21.597], [8.56, 3.694, 18.038], [8.017, 8.034, 19.604], [1.585, 8.075, 21.883], [10.449, 10.156, 17.773], [6.231, 8.753, 15.229], [5.134, 3.638, 16.141], [1.55, 10.46, 19.61], [6.923, 4.911, 17.919], [5.175, 2.528, 19.841], [4.966, 7.772, 19.74], [3.269, 1.08, 19.307], [3.251, 6.247, 19.296], [8.543, 7.666, 16.493], [10.336, 0.162, 22.985], [8.584, 4.259, 23.412], [5.083, 4.259, 23.419], [4.114, 2.025, 17.725], [8.587, 1.454, 23.36], [1.587, 9.513, 23.409], [3.29, 4.581, 18.051], [6.695, 4.098, 13.567], [1.908, 7.822, 19.81], [10.334, 9.189, 21.596], [8.584, 9.511, 23.411], [5.085, 6.702, 23.362], [3.336, 5.409, 22.988], [10.332, 1.412, 21.401], [3.337, 0.158, 22.988], [1.582, 6.703, 23.354], [8.629, 2.655, 19.766], [1.581, 1.455, 23.358], [10.446, 1.219, 19.256], [2.621, 6.778, 15.453], [6.62, 10.01, 17.664], [6.835, 0.16, 22.988], [3.338, 3.939, 21.597], [8.583, 2.824, 21.886], [8.579, 0.168, 19.417], [6.831, 3.94, 21.598], [3.337, 1.412, 21.406], [5.086, 9.51, 23.415], [1.442, 3.918, 17.408], [6.83, 6.663, 21.406], [0.857, 7.769, 16.213], [6.833, 9.191, 21.596], [1.693, 2.501, 19.597], [10.335, 6.662, 21.401], [8.584, 8.075, 21.885], [6.834, 5.408, 22.99], [1.518, 8.891, 18.183], [6.953, 2.378, 17.814], [8.702, 9.193, 18.046], [5.077, 5.299, 19.631], [4.874, 8.986, 18.176], [1.588, 4.261, 23.411], [3.336, 6.662, 21.404], [5.088, 1.453, 23.364], [5.033, 10.451, 19.59], [8.586, 6.7, 23.355], [5.206, 3.773, 18.235], [6.796, 6.402, 19.316], [10.336, 3.937, 21.596], [5.085, 8.072, 21.886], [1.587, 2.824, 21.884], [10.336, 5.409, 22.984], [8.748, 5.367, 19.545], [6.753, 1.083, 19.315], [4.496, 6.221, 15.07], [5.084, 2.822, 21.888], [6.834, 1.414, 21.404], [5.354, 4.681, 14.634], [3.913, 2.244, 15.901], [9.992, 5.193, 17.26], [2.192, 7.088, 13.543], [1.257, 5.34, 19.242], [6.635, 8.079, 12.546], [10.233, 7.694, 18.548], [9.55, 5.974, 14.622], [4.842, 0.76, 15.552], [3.197, 10.026, 17.79], [6.511, 10.523, 15.633], [7.218, 0.989, 14.204], [8.735, 3.11, 15.471], [6.856, 7.287, 15.948], [6.039, 4.399, 10.774], [1.692, 5.193, 15.871], [8.849, 1.279, 14.81], [4.003, 3.077, 14.145], [3.218, 7.464, 17.544], [10.021, 6.596, 16.155], [1.269, 9.293, 12.575], [8.399, 4.52, 14.308], [2.202, 2.522, 16.165], [10.275, 6.228, 19.533]]}, "run_times": ["melt and quench of 2 cells with the learned potential PET-MAD, 64 runs (168 atoms): 2,103 to 5,665 s each on 4 vCPUs (AMD EPYC, Intel Xeon).", "r²SCAN relaxation, 126 runs (168 atoms): 106 to 608 s each on 16 vCPUs (AMD EPYC, Intel Xeon).", "HSE06 single point, 4 runs (168 atoms): 455 to 755 s each on 16 vCPUs (AMD EPYC)."]}